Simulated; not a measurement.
{"formula": "CeB2C", "space_group": "R-3m", "property": "altermagnetism and spin splitting", "method": {"name": "r²SCAN", "program": "dft", "known_error": "Its classing of a given order agreed with a second analysis for all 137 antiferromagnets in our tests, so it is as sure as the calculated order and structure."}, "notes": ["The remaining notes are on the crystal's structure and ground state.", "r²SCAN leaves the 4f electron of trivalent Ce at the Fermi level, which can make an insulator a metal. A partly filled 4f shell has several states in r²SCAN, and a calculation can end in one that is up to 0.1 eV per atom above the lowest.", "r²SCAN can give a metal moments that are too large, or that the real one lacks, and can choose the wrong order."], "caution": "The crystal's structure or ground state is in some doubt; see the notes after the results.", "structure": {"cell": {"a": 6.617, "c": 11.304}, "sites": [["Ce", "3a", 0, 0, 0], ["Ce", "6c", 0, 0, 0.3126], ["B", "18g", 0.2754, 0, 0.5], ["C", "9d", 0.5, 0, 0.5]], "relaxed_in": "r²SCAN", "starting_structure": "a measured one from the Crystallography Open Database"}, "values": {"is_altermagnet": false, "largest_spin_moment_within_a_sphere_μB": 0.61}, "ground_state": {"method": "r²SCAN", "program": "dft", "energy_above_hull_meV_per_atom": 0, "magnetic_order": "antiferromagnetic"}, "notes_on_the_results": {"notes": ["In the calculated order, spins are opposed in all of the Ce1–Ce1 pairs at 5.37 Å and in none at 6.62 Å. An element's sites are numbered as they come in the structure. The real crystal's pattern can be another.", "It isn't an altermagnet, since a translation takes one spin's atoms to the other's, which makes the two spins' bands the same at every k-point. None of the orders that were searched is one.", "The remaining notes are on the crystal's structure and ground state.", "Learned potentials relaxed some other structures of this formula and put them higher, and DFT didn't calculate them, so one may still be lower."]}}